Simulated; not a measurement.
{"step": "Cu(P(CH3)3)(Cp)* → Cu(cyclo[CCHCHCHCH])(P(CH3)3)* + H*", "covered_by": "CH3CH(CH2)CH3*, 5 in the cell, or 2.7 a nm²", "abbreviations": {"CH3CH(CH2)CH3": "isobutyl, C4H9", "Cp": "cyclopentadienyl, C5H5"}, "face": "θ-CuAl₂(001)", "about": "Part of a network of reactions for the thermal atomic layer deposition of CuAl2 on itself. The slab was cut from the crystal at rev-vdW-DF2's lattice (a = 6.044, c = 4.870 Å), and is 7.1 Å thick, with its lowest 55% of atoms held and Al outermost. In rev-vdW-DF2 it had the lowest surface energy of 29 endings of 9 low-index faces that aren't polar, each in its smallest cell, at chemical potentials midway between those of the film's equilibria with its two neighbouring solids. In rev-vdW-DF2's tests of this slab with Cl, CO and an adatom, a finer k-mesh than the energies' moved an energy of adsorption by up to 0.07 eV (5.8%), a wider cell (where the site was the same) by 0.02 eV (1.8%), and more held layers by 0.10 eV (8.0%), where the percentages are of those energies' mean size. The film is taken to be this form of the crystal, though it may grow in another, or be amorphous.", "method": "Plane-wave PAW DFT in our DFT code. rev-vdW-DF2 made the structures and vibrations, from starts that learned potentials proposed, and r²SCAN+rVV10, optB88-vdW and RPBE are single points on those structures. optB88-vdW is close kin to rev-vdW-DF2, so their agreement shows little. RPBE has no dispersion, so it binds large fragments too weakly, to the slab and to each other. A star marks what is adsorbed. Energies are electronic, with no zero-point energy unless they say so. PET-MAD ran with D3 dispersion. The slab is Al80Cu30, with its lowest 60 atoms held, in a cell of 1.83 nm² by 25 Å, with a dipole correction. Its k-mesh is 2×2 shifted for structures and 3×3 for energies, which are extrapolated from a Gaussian smearing of 0.2 eV. Each energy had a search for lower electronic states. rev-vdW-DF2's also tested for a magnet, and the other methods have spin only where it found one. In a bond or a structure the slab's atoms are marked (s) and the layer's (l), and z is from the slab's highest atom under the layer alone. Atoms count as bonded within 1.22 times the sum of their covalent radii plus 0.1 Å, and hollows of different stacking aren't told apart. Wavenumbers are with the slab held still, so by the reduced mass the stretch of a bond to one of its atoms is too low, by up to about half where that atom is much the lighter. The layer is held still too, so the stretch of a heavy atom's bond to one of its light atoms can be several times too low. The layer's copies are spectators, and whatever the equation names is added to them. Every structure has that same count, which stay whole on the slab but are arranged anew, and its energy is taken against the layer alone, as its own search arranged it, which needn't be the lowest way. What is added can squeeze the spectators into the rest of a small cell, which can cost more than on a wide face at this coverage. Only a metal atom that is added, bare or in a complex, may bond to spectators, and not if one of its ligands is their like. Any other bond to one counts as another species, and so as another step. Whether such a layer would form, or last at a process's temperature, isn't tested here. Each reactant and product is at its lowest found, in a cell of its own with the whole layer. But Cu(P(CH3)3)(Cp)* was sought by landing the free molecule, so a lower form may lie behind a barrier. A path may pass through such a form, and the values still count from the given one.", "the_layer_alone_in_rev-vdW-DF2": {"copies_by_their_bonds": {"C to 1 Al": 5}}, "search": "The learned potential PET-MAD began 18 scans and 40 guesses with the bonds half made, tried tops in 64 further arrangements of the spectators, and refined the lowest. Another search began from a low pose of Cu(P(CH3)3)(Cp)* that DFT had relaxed, and DFT also tried pulling that apart. DFT tried only the lowest few paths, and a lower one may exist. Moves between sites, of the spectators too, are taken to be faster than the step.", "known_errors": ["Against 15 barriers of small molecules on Ru, Rh, Ir and NiAl, derived from measurements (three are those of functionals that match molecular beams, one of them RPBE), the mean absolute error was 0.41 eV (46% of the mean size) in rev-vdW-DF2, 0.50 (55%) in r²SCAN+rVV10, 0.35 (39%) in optB88-vdW and 0.16 (18%) in RPBE. On average rev-vdW-DF2 put the 7 from the gas 0.56 eV (77%) too low, the 5 splittings on the surface 0.29 eV (31%) too low and the 3 recombinations 0.28 eV (22%) too high. In rev-vdW-DF2, 29 differences between them of over 0.2 eV (0.87 on average) were 58% off, and 86% had the right sign. So rev-vdW-DF2 missed our pass mark (0.2 eV and 25%, with differences under 50% off and 85% right in sign). RPBE met it. Trends between faces are barely tested. No measured case had a halogen, a precursor or a large ligand, or was on Mo or a silicide.", "In all 26 whole reactions that were checked against tabulated enthalpies (of metal halides, carbonyls and RuO₄), all four methods put the way from the gaseous precursor to the film too far uphill, by a mean 1.6 to 1.9 eV a molecule (47% to 57% of the mean size). Their spread doesn't show this error, and how it's shared among the steps is unknown.", "That check is of clean faces. Among spectators only two values were checked, water's binding among O on Ru and CO's barrier to burning among O on Rh (with 0.44 of a layer, against the measured 0.5), and the mean absolute error was 0.18 eV (20% of the mean size) in rev-vdW-DF2, 0.33 (37%) in r²SCAN+rVV10, 0.18 (21%) in optB88-vdW and 0.27 (30%) in RPBE. These are too few for a pass.", "A lower arrangement may exist. A fragment that is no step's reactant has seldom had such a start.", "Of 161 random states and tops on covered faces, a search twice as long from another seed found one lower by over 0.1 eV for 29 (18%), by 1.12 eV at most, and only a higher one for 25. It found one for 1 of the 2 that had none.", "In 14 random cases with no spin in the narrower cells, VASP's r²SCAN+rVV10 gave the saddles' heights over their two ends within 0.008 eV of this program's on average (1.0% of their mean size), and 0.04 eV at worst."], "outcome": "The top is a saddle that was converged on DFT's forces, with a negative curvature along its mode. DFT relaxations from its two sides gave the structures before and after it. Those could stop at 0.05 eV/Å, so either may be a shelf and no true minimum.", "top_above_the_reactants_eV": {"covered": {"rev-vdW-DF2": 0.95, "r²SCAN+rVV10": 0.97, "optB88-vdW": 0.91, "RPBE": 0.44, "range": "0.53 eV, 65% of their mean size (0.06 eV without RPBE)"}, "clean": {"rev-vdW-DF2": 1.05, "r²SCAN+rVV10": 0.99, "optB88-vdW": 1.09, "RPBE": 0.98}}, "top_above_the_free_molecule_eV": {"covered": {"rev-vdW-DF2": -0.88, "r²SCAN+rVV10": -1.24, "optB88-vdW": -1.19, "RPBE": 1.44, "range": "2.68 eV, 226% of their mean size (0.36 eV without RPBE)", "signs": "differ, but only by RPBE's"}, "clean": {"rev-vdW-DF2": -0.72, "r²SCAN+rVV10": -0.79, "optB88-vdW": -0.85, "RPBE": 0.52}}, "rise_of_the_top_from_the_clean_face_eV": {"rev-vdW-DF2": -0.17, "r²SCAN+rVV10": -0.45, "optB88-vdW": -0.34, "RPBE": 0.92, "range": "1.37 eV, 291% of their mean size (0.28 eV without RPBE)", "signs": "differ, but only by RPBE's"}, "entrance": "PET-MAD pressed the molecule through the layer onto the slab and lifted it off in several ways, and DFT relaxed only the highest point of the lowest one or two, with the height of its centre held and springs that keep its bonds from stretching far, which can raise it. A point whose layer then moved by over 0.8 Å is passed over, so the easiest way in may be lower. It lay 6.7 Å from the slab, and at -0.19 eV against the free molecule in rev-vdW-DF2. So no clear barrier over the gas was seen, but the potential may hide one further in. The layer moved by up to 0.6 Å in that relaxation, so a point further in may lie higher.", "rates": {"about": "By transition-state theory, at kT/h over the highest in free energy of the top and the two sides, with no tunnelling, diffusion or count of equivalent paths. Where two fragments meet, a constant is per site, and is to be multiplied by both coverages. The adsorbate's atoms vibrate harmonically on a rigid slab, with imaginary modes and those under 50 cm⁻¹ raised to that, which understates the entropy of what is loosely bound. They leave out the layer's own vibrations and the entropy of its arrangements. The products apart have no energy here, so no rise to them is counted.", "°C": [200, 300, 400], "forward": {"rev-vdW-DF2_zero_point_change_to_the_top_eV": -0.17, "rev-vdW-DF2_prefactor_over_the_top_at_300_°C_per_s": "2.9e+14", "log10_rate_constant_per_s": {"rev-vdW-DF2": [6.0, 7.6, 8.7], "r²SCAN+rVV10": [5.8, 7.4, 8.6], "optB88-vdW": [6.5, 8.0, 9.0], "RPBE": [11.4, 12.0, 12.5], "range": [5.6, 4.6, 3.9], "range_without_RPBE": [0.7, 0.6, 0.4]}}, "from_the_gas": {"about": "Of an ideal gas that is trapped at every collision, and then either leaves or takes this step, on 15 sites a nm². It assumes a free way to where the path begins, which may be a ready hole in the layer, so the real chance may be orders of magnitude lower.", "collisions_per_site_and_s_at_10_Pa": [5600.0, 5100.0, 4700.0], "log10_chance_per_collision_if_the_way_in_is_free": {"rev-vdW-DF2": [0.0, 0.0, 0.0], "r²SCAN+rVV10": [0.0, 0.0, 0.0], "optB88-vdW": [0.0, 0.0, 0.0], "RPBE": [-19.6, -17.0, -15.2], "range": [19.6, 17.0, 15.2], "range_without_RPBE": [0.0, 0.0, 0.0]}}}, "in_rev-vdW-DF2": {"apart": {"Cu(P(CH3)3)(Cp)*": "Cu to 2 Al and 1 Cu; C to 1 Al (×3)"}, "along_the_path": {"before": {"eV_against_the_top_on_the_structures_mesh": -0.54, "parting_C17–H18_Å": 1.11, "bonded": "Cu to 3 Al; C to 1 Al"}, "top": {"eV_against_the_top_on_the_structures_mesh": 0.0, "parting_C17–H18_Å": 1.55, "bonded": "Cu to 3 Al; C to 1 Al; H to 2 Al"}, "after": {"eV_against_the_top_on_the_structures_mesh": -0.69, "parting_C17–H18_Å": 2.54, "bonded": "Cu to 3 Al; C to 1 Al; H to 2 Al"}}, "at_the_top": {"bonds_to_the_slab_Å": {"Cu1–Al(s)": [2.47, 2.54, 2.58], "C17–Al(s)": [2.04], "H18–Al(s)": [1.84, 1.98]}, "own_bonds_Å": {"Cu1–P6": 2.26, "C2–P6": 1.83, "P6–C7": 1.83, "P6–C11": 1.83, "Cu1–C17": 2.09, "C15–C17": 1.46, "C17–C19": 1.46, "C19–C21": 1.39, "C15–C23": 1.39, "C21–C23": 1.43}, "bader_charge_e": -1.57, "bader_charges_e": {"Cu1": -0.36, "C2": -0.53, "P6": 1.55, "C7": -0.53, "C11": -0.54, "C15": -0.1, "C17": -0.7, "C19": -0.08, "C21": -0.06, "C23": -0.06}, "work_function_eV": {"the_layer_alone": 4.11, "with_it": 3.76}, "wavenumbers_cm-1": "1211i 42 52 61 76 78 93 108 124 134 149 167 178 186 198 205 210 234 250 263 299 328 575 608 648 684 706 709 714 768 775 818 821 821 826 830 864 927 929 935 982 1028 1041 1112 1129 1151 1263 1263 1265 1284 1328 1387 1389 1392 1401 1404 1408 1420 1446 2916 2940 2941 2989 3011 3021 3029 3038 3052 3082 3093 3105 3114", "to_the_nearest_spectators_Å": ["H4–H(l) 2.14", "H10–H(l) 2.22", "H8–H(l) 2.31"], "structure_Å": "Cu1 0.00 0.00 1.42; C2 0.40 -1.20 4.77; H3 -0.31 -0.43 5.10; H4 -0.14 -2.13 4.60; H5 1.17 -1.36 5.55; P6 1.21 -0.64 3.22; C7 2.23 0.75 3.83; H8 2.76 1.23 3.00; H9 2.96 0.41 4.58; H10 1.56 1.49 4.29; C11 2.43 -1.98 2.94; H12 1.91 -2.90 2.62; H13 3.13 -1.70 2.13; H14 3.01 -2.19 3.85; C15 -1.45 1.87 2.56; H16 -0.97 2.77 2.20; C17 -1.92 0.78 1.71; H18 -3.11 1.22 0.83; C19 -2.56 -0.17 2.61; H20 -3.03 -1.10 2.30; C21 -2.53 0.35 3.90; H22 -2.95 -0.12 4.79; C23 -1.84 1.60 3.87; H24 -1.66 2.25 4.73; Al(s) 0.32 -1.49 -0.54; Al(s) -1.76 0.71 -0.32; Al(s) 1.19 1.17 -0.50; Al(s) -4.47 1.61 -0.55; H(l) -1.36 -3.07 3.11; H(l) 1.24 3.46 3.32; H(l) 4.71 0.26 2.22"}}, "notes": ["In RPBE the reactant lies above the free molecule at this structure, so barriers and rates from that state mean little there."], "doubts": ["Some of these results are doubtful; see the notes after them."], "notes_on_the_results": {"doubts": ["Cu(P(CH3)3)(Cp)*, with the layer, moves an atom of the slab by about 0.8 Å, so it doesn't simply lie on the face as that was cut.", "Cu(P(CH3)3)(Cp)* is 0.23 eV higher in rev-vdW-DF2 in the lowest pose found with no bond past the usual limit.", "The top, with the layer, moves an atom of the slab by about 0.93 Å, so it doesn't simply lie on the face as that was cut."]}, "run_times": ["a search for a fragment's layers with the learned potential PET-MAD (266 atoms): 10,090 s on 16 vCPUs (AMD EPYC).", "anneals by molecular dynamics, and relaxations with a learned potential, and not DFT (175 atoms): 129 s on one shared H100.", "relaxations with a learned potential, and not DFT (175 atoms): 1 s on one shared H100.", "rev-vdW-DF2 relaxation of a slab in our DFT code, 5 runs (175 atoms): 218 to 525 s each on 16 vCPUs (AMD EPYC).", "rev-vdW-DF2 single point on a slab in our DFT code, with a search for lower electronic states, 4 runs (175 to 199 atoms): 139 to 905 s each on 16 vCPUs (AMD EPYC, Intel Xeon).", "a search for a fragment's poses with the learned potential PET-MAD (134 atoms): 1,659 s on 16 vCPUs (Intel Xeon).", "a search for a step's saddles with the learned potential PET-MAD, 3 runs (134 to 199 atoms): 1,511 to 3,283 s each on 16 vCPUs (AMD EPYC, Intel Xeon).", "a search for a fragment's poses among spectators with the learned potential PET-MAD (199 atoms): 4,757 s on 16 vCPUs (Intel Xeon).", "rev-vdW-DF2 search for a saddle and its ends in our DFT code, with the learned potential PET-MAD choosing the steps, 3 runs (199 atoms): 1,535 to 3,523 s each on 16 vCPUs (AMD EPYC, Intel Xeon).", "r²SCAN+rVV10 single point on a slab in our DFT code, with a search for lower electronic states, 2 runs (175 to 199 atoms): 298 to 445 s each on 16 vCPUs (AMD EPYC, Intel Xeon).", "optB88-vdW single point on a slab in our DFT code, with a search for lower electronic states, 2 runs (175 to 199 atoms): 298 to 313 s each on 16 vCPUs (Intel Xeon).", "RPBE single point on a slab in our DFT code, with a search for lower electronic states, 2 runs (175 to 199 atoms): 164 to 333 s each on 16 vCPUs (Intel Xeon).", "rev-vdW-DF2 force constants of an adsorbate by finite differences in our DFT code, 4 runs (199 atoms): 934 to 2,286 s each on 16 vCPUs (AMD EPYC, Intel Xeon)."]}